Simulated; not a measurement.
{"formula": "Ti12Sn3Sb", "space_group": "Pmmm", "property": "a calculation that gave no result", "of": {"calculation": "magnetocrystalline anisotropy", "settings": {"functional": "r2SCAN", "self-consistent": false}}, "method": {"name": "magnetocrystalline anisotropy, for the crystal as relaxed in r²SCAN", "program": "dft"}, "notes": ["The remaining notes are on the crystal's structure and ground state.", "r²SCAN can give a metal moments that are too large, or that the real one lacks, and can choose the wrong order."], "structure": {"cell": {"a": 5.261, "b": 5.26, "c": 10.522}, "sites": [["Ti", "2i", 0.2502, 0, 0], ["Ti", "2j", 0.2481, 0, 0.5], ["Ti", "2r", 0, 0.5, 0.1253], ["Ti", "2r", 0, 0.5, 0.3751], ["Ti", "4v", 0.5, 0.2494, 0.2502], ["Sn", "1f", 0.5, 0.5, 0], ["Sn", "2q", 0, 0, 0.2501], ["Sb", "1h", 0.5, 0.5, 0.5]], "relaxed_in": "r²SCAN", "starting_structure": "a calculated one from the Alexandria database"}, "ground_state": {"method": "r²SCAN", "program": "dft", "energy_above_hull_meV_per_atom": 2, "magnetic_order": "ferromagnetic"}, "notes_on_the_results": {"notes": ["The anisotropy is not settled, since the spins' response to spin–orbit coupling could not be solved."]}, "run_times": {"this_calculation": ["r²SCAN single point with force-theorem magnetic anisotropy, stopped by an error (16 atoms, 128 k-points, spin-polarised): 6.6 min on 16 vCPUs (AMD EPYC)."]}}